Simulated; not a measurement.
{"formula": "Er2H2IBr3", "space_group": "P3m1", "property": "effective masses", "method": {"name": "r²SCAN+rVV10 without spin–orbit coupling or phonons, as the bare bands' conductivity masses, averaged over each edge's carriers at 300 K", "program": "Our DFT code and BoltzTraP2 26.3.1", "known_error": "We have no test with 4f electrons in the core, and in our tests against HSE06 with spin–orbit coupling, r²SCAN's mean masses were 8% off for the electrons of 12 semiconductors and 13% off for the holes of nine, which were mostly too light."}, "notes": ["A carrier's mass is the harmonic mean over directions.", "The distance to the next band is the least at one k-point, among the states within 0.1 eV of the edge.", "Spin–orbit coupling on its heavy atoms can change the masses markedly.", "Real 4f levels, which are left out, can lie within the gap, and then take the place of a band edge.", "Spin–orbit coupling splits a degenerate valence top, and can make the holes' density-of-states mass lighter.", "Values are capped at 50 mₑ. A heavier mass is only rough, and the interpolation's noise can make it far too light.", "Coordinates of k are in the reciprocal axes of the conventional cell.", "The remaining notes are on the crystal's structure and ground state.", "Er is calculated as trivalent, with its 4f electrons held in the core, so their moment and levels are left out. Its PAW file is pslibrary's, regenerated with an added f projector that was set by agreement with VASP.", "The gap in r²SCAN+rVV10 is usually too narrow, but the 4f levels that are left out, above all Pr's and Tb's, can really lie inside a wide gap, and make the real one narrower still.", "With spin–orbit coupling a gap in r²SCAN+rVV10 is usually too narrow, so it needn't be nearer the real one than the gap without.", "The ground state's values with spin–orbit coupling are our DFT code's without it, plus the changes that VASP finds in r²SCAN, since our DFT code can't add it with our PAW files that hold 4f electrons in the core."], "caution": "The crystal's structure or ground state is in some doubt; see the notes after the results.", "structure": {"cell": {"a": 3.808, "c": 14.313}, "sites": [["Er", "1a", 0, 0, 0], ["Er", "1a", 0, 0, 0.4836], ["H", "1b", "1/3", "2/3", 0.4838], ["H", "1c", "2/3", "1/3", 0.9975], ["I", "1b", "1/3", "2/3", 0.8508], ["Br", "1b", "1/3", "2/3", 0.1307], ["Br", "1c", "2/3", "1/3", 0.3524], ["Br", "1c", "2/3", "1/3", 0.6151]], "relaxed_in": "r²SCAN+rVV10", "starting_structure": "a calculated one from the Open Quantum Materials Database"}, "values": {"electron_mass_mₑ": 0.97, "electron_masses_by_direction_mₑ": {"in the ab plane": 1.2, "along c": 0.7}, "electron_density_of_states_mass_mₑ": 3.9, "effective_density_of_conduction_states_at_300_K_per_cm3": 2e+20, "conduction_bottom_at": "near k = (0.18, 0, 0)", "distance_to_the_next_conduction_band_eV": 0.18, "hole_mass_mₑ": 1.8, "hole_masses_by_direction_mₑ": {"in the ab plane": 1.2, "along c": "over 50"}, "hole_density_of_states_mass_mₑ": 3.8, "effective_density_of_valence_states_at_300_K_per_cm3": 1.8e+20, "valence_top_at": "Γ", "distance_to_the_next_valence_band_eV": 0.0}, "ground_state": {"method": "r²SCAN+rVV10", "program": "our DFT code", "energy_above_hull_meV_per_atom": 7, "magnetic_order_without_4f_moments": "none"}, "notes_on_the_results": {"notes": ["Holes, whose edge lies at Γ: 1.19 mₑ in the ab plane and 220 along c, with a harmonic mean of 1.78. Their density-of-states mass, with all bands and valleys, is 3.76 mₑ. Two bands meet at the edge, to within 5 meV.", "The remaining notes are on the crystal's structure and ground state.", "The ground state's band edges weren't searched for again with spin–orbit coupling, so its gap with that may be too wide."]}, "run_times": {"this_property": ["Our DFT code, r²SCAN+rVV10 single point with band energies, 2 runs (8 atoms, 72 k-points): 6 s (bands at 2 k-points) and 9 s (bands at 42 k-points) on 4 vCPUs (Intel Xeon).", "Our DFT code, r²SCAN+rVV10 single point with band energies, 4 runs (8 atoms, 72 k-points): from 4 s (bands at 153 k-points) to 19 s (bands at 320 k-points) on 16 vCPUs, summing to 47 s.", "BoltzTraP2, band interpolation and Boltzmann transport (8 atoms, 9 bands, 423 irreducible k-points): 5 s on 4 vCPUs (AMD EPYC).", "Together these used 14 vCPU-minutes."]}}